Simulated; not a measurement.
{"formula": "RbYCuBr5", "space_group": "C2/c", "property": "band gap", "method": {"name": "HSE06, without phonons or spin–orbit coupling, but for the values that name the coupling", "program": "dft", "known_error": "In our tests on 80 compounds of Cu or Ag, HSE06 missed the measured gap by 0.35 eV on average, and was usually too narrow."}, "notes": ["The remaining notes are on the crystal's structure and ground state.", "r²SCAN binds monovalent Cu in halides too weakly against divalent Cu and the metal, by 0.3 to 0.5 eV for each Cu atom in our tests against measurement. So it makes the real CuCl, CuBr and CuI unstable, and halides with less Cu too stable."], "values": {"band_gap_eV": 3.59, "gap_type": "direct", "valence_top_at": "Γ", "conduction_bottom_at": "Γ", "least_direct_gap_eV": 3.59, "band_gap_with_spin_orbit_eV": 3.57}, "structure": {"cell": {"a": 9.085, "b": 12.111, "c": 10.22, "beta": 111.43}, "sites": [["Rb", "4e", 0, 0.3642, 0.25], ["Y", "4a", 0, 0, 0], ["Cu", "4e", 0, 0.6875, 0.25], ["Br", "4e", 0, 0.0881, 0.25], ["Br", "8f", 0.1192, 0.2053, 0.6139], ["Br", "8f", 0.1929, 0.4199, 0.9438]], "relaxed_in": "r²SCAN+rVV10", "starting_structure": "a calculated one from the Alexandria database"}, "ground_state": {"method": "r²SCAN+rVV10", "program": "dft", "energy_above_hull_meV_per_atom": 53, "band_gap_eV": 2.26, "magnetic_order": "none"}, "notes_on_the_results": {"notes": ["The gap with spin–orbit coupling is HSE06's, less the 0.02 eV that the coupling takes from the gap in r²SCAN on this structure."]}, "run_times": {"this_property": ["HSE06 single point with band energies (16 atoms, 3×3×3 k-mesh, bands at 5 k-points): 42 s on 32 vCPUs (Intel Xeon).", "r²SCAN single point (16 atoms, 3×3×3 k-mesh): 12 s on 4 vCPUs (Intel Xeon).", "r²SCAN single point (16 atoms, 84 k-points): 24 s on 16 vCPUs (Intel Xeon).", "r²SCAN single point with band energies (16 atoms, 3×3×3 k-mesh, bands at 52 k-points): 15 s on 16 vCPUs (Intel Xeon).", "r²SCAN single point with band energies (16 atoms, 3×3×3 k-mesh, bands at 5 k-points): 20 s on 4 vCPUs (Intel Xeon).", "r²SCAN+SOC single point with band energies (16 atoms, 3×3×3 k-mesh, with a search for the band edges over many further k-points): 37 s on 16 vCPUs (Intel Xeon).", "Together these used 45 vCPU-minutes.", "Of these, the runs added for a study of the band edges with spin–orbit coupling (methods run: r²SCAN, r²SCAN+SOC) used 22 vCPU-minutes.", "A calculation may also rest on runs that weren't added for it."]}}